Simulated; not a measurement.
{"formula": "Co3N", "space_group": "P6_322", "property": "surface energy and work function", "of": {"face": "(0 0 0 1)", "terminations": ["N, with 3 Co at 1.11 Å beneath it as cut", "3 Co, with N at 1.06 Å beneath it as cut"]}, "method": {"name": "r²SCAN on a slab", "program": "dft", "known_error": "In our r²SCAN tests on four faces of Fe and Ni, work functions were 0.25 to 1.0 eV too low, and Fe's mean surface energy matched measurement; other magnets' are untested."}, "notes": ["The slab was started in the crystal's magnetic order, and no other was tried at the face.", "The surface stress is rough: in our test on one face of a metal, it went from 0.8 to 1.9 N/m with the mesh and the thickness.", "The moments are sizes, for each element's outermost atoms, however deep those lie. Each is within a sphere whose radius is about 0.4 of its atom's shortest bond, so a change in that bond at the face changes the value by that alone.", "The cut breaks 50.5 Co–Co (2.65 to 2.73 Å) and 16.8 Co–N (1.88 Å) bonds per nm², for the two new faces together.", "The slab's two sides differ, so its energy and stress are their means, and any pair of numbers is in the order of the terminations.", "The slab is bare and stoichiometric. A learned potential (PET-OMat) chose its cut and starting positions, from which r²SCAN relaxed it, with its middle held. A reconstruction may have been missed, and no other thickness was tried.", "The remaining notes are on the crystal's structure and ground state.", "r²SCAN can give a metal moments that are too large, or that the real one lacks, and can choose the wrong order.", "r²SCAN puts the magnetic metals Cr, Fe and Co too low in energy beside many of their compounds, so this crystal's energy above the hull may be too high."], "caution": "The crystal's structure or ground state is in some doubt; see the notes after the results.", "structure": {"cell": {"a": 4.538, "c": 4.339}, "sites": [["Co", "6g", 0.3263, 0, 0], ["N", "2c", "1/3", "2/3", 0.25]], "relaxed_in": "r²SCAN", "starting_structure": "a calculated one from the Materials Cloud three-dimensional crystals database, as copied in the data set Massive Atomic Diversity", "slab": {"atoms": 32, "thickness_A": 17.4, "surface_cell": {"a": 4.54, "b": 4.54, "gamma": 120.0}}}, "values": {"mean_surface_energy_J_per_m2": 1.89, "work_function_eV": [5.63, 4.68], "mean_tensile_surface_stress_averaged_over_directions_N_per_m": 2.0, "outer_atoms_move_out_from_slab_middle_A": [{"N": -0.17}, {"Co": -0.06}], "moment_within_spheres_of_topmost_atoms_μB": [{"Co": 0.9}, {"Co": 1.68}], "their_moment_within_spheres_in_the_crystal_μB": [{"Co": 1.35}, {"Co": 1.35}]}, "ground_state": {"method": "r²SCAN", "program": "dft", "energy_above_hull_meV_per_atom": 174, "magnetic_order": "antiferromagnetic"}, "notes_on_the_results": {"notes": ["Another cut of this face gives 1.82 J/m².", "The remaining notes are on the crystal's structure and ground state.", "In its magnetic order, a distortion shifts atoms by up to 0.03 Å, which is averaged out in the structure that is given."]}, "run_times": {"this_property": ["The learned potential PET-OMat, first guess at the structure, which DFT may not use (16 atoms): 9 s on 4 vCPUs (AMD EPYC).", "The learned potential PET-OMat, screening and relaxations of candidate slabs, 3 runs (at most 96 atoms): from 25 s (1 face) to 88 s (7 faces) on 16 vCPUs (AMD EPYC), summing to 2.5 min.", "r²SCAN relaxation in a fixed cell, unfinished (96 atoms, 20 k-points, spin-polarised, cell with vacuum): 15 h on 16 vCPUs (AMD EPYC).", "r²SCAN relaxation in a fixed cell, 4 runs (spin-polarised, cell with vacuum): from 7.4 min (32 atoms, 64 k-points, 7 steps) to 9.0 h (96 atoms, 20 k-points, 9 steps) on 16 vCPUs (AMD EPYC), summing to 13 h.", "r²SCAN single point, 2 runs (spin-polarised, cell with vacuum): 47 min (64 atoms, 84 k-points) and 79 min (96 atoms, 42 k-points) on 32 vCPUs (AMD EPYC).", "r²SCAN single point, 6 runs (spin-polarised): from 56 s (16 atoms, 1,152 k-points) to 45 min (48 atoms, 84 k-points, cell with vacuum) on 16 vCPUs (AMD EPYC), summing to 75 min.", "Together these used 537 vCPU-hours.", "These runs were for 5 cuts of its faces together."]}}